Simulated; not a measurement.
{"formula": "LaIr3Si7", "space_group": "R-3c", "property": "surface energy and band edges", "of": {"face": "(0 0 0 1)", "terminations": ["La, with 3 Si at 0.58 Å beneath it as cut", "3 Si, with Ir3Si at 1.12 Å beneath it as cut"]}, "method": {"name": "r²SCAN on a slab, with HSE06 for the band edges that are marked so", "program": "dft", "known_error": "In our tests on ten faces, ionisation energies were on average 0.4 eV off in HSE06 and 0.8 in r²SCAN, and up to 1.1 and 1.7 too low (MgO), and seven faces' affinities 0.3 and 0.4 eV off on average, and up to 0.9 and 1.2; the surface energy is untested."}, "notes": ["The band edges given are the crystal's own.", "The surface stress is rough: in our test on one face of a metal, it went from 0.8 to 1.9 N/m with the mesh and the thickness.", "The cut breaks 11.7 Ir–Si (2.46 Å) and 11.7 La–Si (3.18 to 3.24 Å) bonds per nm², besides 5.9 La–Ir (3.12 Å) contacts, for the two new faces together.", "The slab's two sides differ, so its energy and stress are their means, and any pair of numbers is in the order of the terminations.", "The slab is bare and stoichiometric. A learned potential (PET-OMat) chose its cut and starting positions, from which r²SCAN relaxed it, with its middle held. A reconstruction may have been missed.", "The values leave out spin–orbit coupling.", "The remaining notes are on the crystal's structure and ground state.", "In an intermetallic compound, boride, carbide or silicide of a transition metal, the gap in r²SCAN can be too wide as well as too narrow."], "caution": "Some of these results are doubtful; see the notes after them.", "values": {"mean_surface_energy_J_per_m2": 1.71, "ionisation_energy_eV": [3.09, 5.04], "electron_affinity_eV": [2.81, 4.76], "ionisation_energy_hse06_eV": [3.18, 5.12], "electron_affinity_hse06_eV": [2.67, 4.61], "work_function_eV": [3.27, 5.22], "mean_tensile_surface_stress_averaged_over_directions_N_per_m": 2.3, "outer_atoms_move_out_from_slab_middle_A": [{"La": 0.0}, {"Si": -0.13}]}, "structure": {"cell": {"a": 7.682, "c": 20.334}, "sites": [["La", "6b", 0, 0, 0], ["Ir", "18e", 0.3172, 0, 0.25], ["Si", "6a", 0, 0, 0.25], ["Si", "36f", 0.0111, 0.1991, 0.1382]], "relaxed_in": "r²SCAN", "starting_structure": "a calculated one from the Alexandria database", "slab": {"atoms": 66, "thickness_A": 20.3, "surface_cell": {"a": 7.68, "b": 7.68, "gamma": 120.0}}}, "ground_state": {"method": "r²SCAN", "program": "dft", "energy_above_hull_meV_per_atom": 25, "magnetic_order": "none"}, "notes_on_the_results": {"notes": ["The slab has no gap, because its faces have states of their own or charge passes between them. Moments or a larger reconstruction could open a gap and lower the energy.", "In the slab's middle the Fermi level lies 0.2 eV under the crystal's gap. In a thick crystal, charge would pass between the face and the inside and bend the bands, so the ionisation energy and the affinity may be too low by about as much.", "The band edges in HSE06 rest on its gap for the crystal, of 0.51 eV. In our tests on eight semiconductors of Ru or Ir, HSE06's gaps were 0.3 eV wider than measured on average, and r²SCAN's were the nearer in six.", "HSE06 was run on a mesh that is coarse for a slab with no gap, so its band edges are less sure.", "Another cut of this face gives 1.7 J/m²."]}, "run_times": {"this_property": ["The learned potential PET-OMat, first guess at the structure, which DFT may not use (22 atoms): 8 s on 4 vCPUs (Intel Xeon).", "The learned potential PET-OMat, screening and relaxations of candidate slabs, 3 runs (at most 128 atoms): from 95 s (1 face) to 7.3 min (14 faces) on 16 vCPUs (AMD EPYC), summing to 11 min.", "r²SCAN single point, 30 runs: from 16 s (44 atoms, 9 k-points, cell with vacuum) to 12 min (132 atoms, 35 k-points, cell with vacuum) on 16 vCPUs, summing to 96 min.", "r²SCAN single point, 2 runs (22 atoms): 15 s (80 k-points) and 49 s (96 k-points) on 4 vCPUs (Intel Xeon).", "r²SCAN relaxation in a fixed cell, 17 runs (cell with vacuum): from 15 s (44 atoms, 9 k-points, 6 steps) to 8.9 min (132 atoms, 15 k-points, 8 steps) on 16 vCPUs, summing to 42 min.", "HSE06 single point with band energies (22 atoms, 4×4×4 k-mesh, bands at 2 k-points): 87 s on 16 vCPUs (Intel Xeon).", "r²SCAN single point with band energies (22 atoms, 4×4×4 k-mesh, bands at 1 k-point): 17 s on 4 vCPUs (Intel Xeon).", "HSE06 single point, 5 runs (cell with vacuum): from 2.5 min (44 atoms, 9 k-points) to 14 min (88 atoms, 6 k-points) on 16 vCPUs (Intel Xeon), summing to 38 min.", "Together these used 50 vCPU-hours.", "These runs were for 6 cuts of its faces together."]}}